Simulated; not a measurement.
{"formula": "CaBi2InO6", "space_group": "R3", "property": "relaxed structure and formation energy", "method": {"name": "r²SCAN", "program": "dft", "known_error": "On oxides and halides in our tests, it missed measured formation enthalpies by 0.07 eV per atom and volumes by 1% on average. Its competing phases and elements may have used any of our builds. Put on one zero, their energies agreed within 0.13 meV per atom in nine of ten, but about one magnetic run in fifty ended in another state."}, "notes": ["A learned potential took the relaxation's first steps, and DFT finished it. No distortion of lower symmetry was looked for, except any that an order of spins or orbitals brings, so the crystal may be unstable against one.", "The values with spin–orbit coupling rest on a further run, with no atom moved and the spins started along c. All the others leave it out. In our tests on four compounds of Pb, formation energies lay 0.12 eV per atom below measured enthalpies on average without the coupling, and 0.03 below with it.", "The hull is built from a list of measured and predicted phases of these elements, in the same method. Most of those were relaxed by a learned potential and then loosely by DFT, which in a few left the potential's cell as it was.", "Without spin–orbit coupling, which lowers free atoms of Tl, Pb, Bi and Po, the cohesive energy is too high.", "A label such as Bi1 counts that element's sites, in the structure's order.", "Our list of phases has no other structure of this formula, so none was compared.", "The gap of an oxide of Zn, Cd, In or tetravalent Sn in r²SCAN is often half the real one.", "r²SCAN can choose the wrong magnetic order, or give one to a crystal that really has none."], "caution": "Some of these results are doubtful; see the notes after them.", "values": {"formation_energy_eV_per_atom": -1.722, "energy_above_hull_meV_per_atom": 76, "cohesive_energy_eV_per_atom": 4.33, "band_gap_eV": 0.17, "gap_is_direct": false, "least_direct_gap_eV": 0.77, "density_g_per_cm3": 7.51, "volume_Å3_per_atom": 14.8, "magnetic_order": "ferromagnetic", "kind_of_order_is_decided_in_this_method": false, "net_moment_μB_per_formula_unit": 1.0, "formation_energy_with_spin_orbit_eV_per_atom": -1.625, "band_gap_with_spin_orbit_eV": 0.17, "dimensions_of_bonding": 3, "is_polar": true, "nearest_neighbours_Å": {"In–O": 2.14, "Bi–O": 2.27, "Ca–O": 2.31}, "neighbours": {"Ca": "6 O (3 at 2.31 and 3 at 2.41 Å) [CaO₆ octahedron, angles 75 to 107°]", "Bi1": "6 O (3 at 2.27 and 3 at 2.28 Å) [BiO₆ octahedron, angles 79 to 105°]", "Bi2": "6 O (3 at 2.36 and 3 at 2.40 Å) [BiO₆ octahedron, angles 74 to 107°]", "In": "6 O (3 at 2.14 and 3 at 2.25 Å) [InO₆ octahedron, angles 78 to 103°]", "O1": "1 In at 2.14 Å, 2 Bi at 2.28 and 2.40 Å and 1 Ca at 2.41 Å", "O2": "1 In at 2.25 Å, 2 Bi at 2.27 and 2.36 Å and 1 Ca at 2.31 Å"}, "shortest_distances_of_other_pairs_Å": {"Bi–In": 3.24, "Ca–Bi": 3.25}, "lowest_mixture_of_other_formulas": [{"formula": "Ca2BiInO6", "space_group": "P2_1/c", "share_of_atoms": 0.5, "formation_energy_eV_per_atom": -2.169, "structure_is_from": "Alexandria"}, {"formula": "Bi2O3", "space_group": "P2_1/c", "share_of_atoms": 0.375, "formation_energy_eV_per_atom": -1.284, "structure_is_from": "the Materials Project"}, {"formula": "In2O3", "space_group": "Ia-3", "share_of_atoms": 0.125, "formation_energy_eV_per_atom": -1.851, "structure_is_from": "the Materials Project"}], "energy_above_that_mixture_meV_per_atom": 76}, "structure": {"cell": {"a": 5.817, "c": 15.148}, "sites": [["Ca", "3a", 0, 0, 0], ["Bi", "3a", 0, 0, 0.2146], ["Bi", "3a", 0, 0, 0.7208], ["In", "3a", 0, 0, 0.5069], ["O", "9b", 0.0344, 0.306, 0.1139], ["O", "9b", 0.0551, 0.674, 0.2757]], "relaxed_in": "r²SCAN", "before_relaxation": {"source": "a calculated one from the Alexandria database", "space_group": "R3", "cell": {"a": 5.852, "c": 15.544}, "sites": [["Ca", "3a", 0, 0, 0], ["Bi", "3a", 0, 0, 0.2129], ["Bi", "3a", 0, 0, 0.7177], ["In", "3a", 0, 0, 0.5072], ["O", "9b", 0.024, 0.3085, 0.1133], ["O", "9b", 0.0527, 0.6758, 0.275]]}}, "notes_on_the_results": {"notes": ["Through its 6 O, Ca shares a face with 1 Bi, edges with 3 Bi, and corners with 3 Bi and 6 In. Through its 6 O, Bi1 shares a face with 1 Ca, edges with 3 In, and corners with 3 Ca and 6 Bi (Bi–O–Bi 125 to 134°). Through its 6 O, Bi2 shares a face with 1 In, edges with 3 Ca, and corners with 6 Bi (Bi–O–Bi 125 to 134°) and 3 In. Through its 6 O, In shares a face with 1 Bi, edges with 3 Bi, and corners with 6 Ca and 3 Bi.", "The formation energy is relative to fcc Ca, rhombohedral Bi, tetragonal In and O₂ molecules.", "The magnetic order is undecided, since the lowest states are too close to rank with confidence.", "The gap depends on the order: in r²SCAN and on the same k-points, another state, with opposed spins and no net moment, has a gap that is 0.23 eV wider.", "The band gap runs from the top of the valence bands at Γ in the majority spin to the bottom of the conduction bands at the zone-boundary point k = (0, 0, 1.5) in the other. The least direct gap within one spin lies at a point near k = (0.15, 0, 1.48). Here k is in the reciprocal axes of the conventional cell.", "Spin–orbit coupling changes the gap by at most a third, and on average narrows the direct gaps by under a third of the least one, so the bands are taken not to be inverted by it.", "By the formula's charges, its Bi has a partly filled s shell, so in the real crystal those ions may split into two valences, and have no moments. In our tests the lowest forms of BaBiO₃, SrBiO₃ and BiO₂ had two Bi sites and no moments."]}, "run_times": {"relaxation_and_ground_state": ["The learned potential PET-MAD, first guess at the structure, which DFT may not use (10 atoms): 12 s on 4 vCPUs (AMD EPYC).", "r²SCAN single point, 7 runs: from 9 s (10 atoms, 98 k-points, light settings) to 31 s (10 atoms, 98 k-points, spin-polarised, light settings) on 4 vCPUs (Intel Xeon), summing to 2.1 min.", "r²SCAN single point, 10 runs (spin-polarised): from 7 s (20 atoms, 49 k-points, light settings) to 27 s (20 atoms, 200 k-points) on 16 vCPUs, summing to 2.1 min.", "r²SCAN relaxation (10 atoms, 320 k-points, spin-polarised, 7 steps): 17 s on 16 vCPUs (AMD EPYC).", "r²SCAN single point with band energies, 3 runs (10 atoms, 400 k-points, spin-polarised): from 9 s (bands at 37 k-points) to 16 s (bands at 147 k-points) on 16 vCPUs (AMD EPYC), summing to 35 s.", "r²SCAN single point with band energies (10 atoms, 98 k-points, bands at 17 k-points, spin-polarised): 34 s on 4 vCPUs (Intel Xeon).", "r²SCAN+SOC single point with band energies, 2 runs (10 atoms, 98 k-points): 10 s (bands at 17 k-points) and 17 s (with a search for the band edges over many further k-points) on 16 vCPUs (AMD EPYC).", "Together these used 67 vCPU-minutes."]}}